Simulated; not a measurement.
{"formula": "Y2TiS5", "space_group": "Pnma", "property": "spin–orbit splittings at the band edges", "method": {"name": "r²SCAN with spin–orbit coupling", "program": "dft", "known_error": "In our tests on 11 semiconductors with no atom heavier than tellurium, r²SCAN's split-off energies were typically 5% under the measured ones (in Carrier and Wei, arXiv:cond-mat/0403409), while its gaps are usually too narrow, and its spin splittings have had only one test against measurement (Sakano et al., arXiv:1205.3005)."}, "notes": ["The bands, and so the gap, were made self-consistent with spin–orbit coupling, with no atom moved.", "The crystal has an inversion, which with time reversal keeps every level twofold, so no band's spins are split.", "Coordinates of k are in the reciprocal axes of the conventional cell.", "The remaining notes are on the crystal's structure and ground state.", "The gap in r²SCAN is typically 20 to 30% too narrow, by our tests."], "structure": {"cell": {"a": 11.322, "b": 7.63, "c": 7.165}, "sites": [["Y", "8d", 0.1779, 0.0024, 0.0298], ["Ti", "4c", 0.4938, 0.25, 0.0772], ["S", "4c", 0.2027, 0.25, 0.3208], ["S", "4c", 0.3183, 0.25, 0.8394], ["S", "4c", 0.4949, 0.25, 0.4426], ["S", "8d", 0.085, 0.0325, 0.6602]], "relaxed_in": "r²SCAN", "starting_structure": "a guess, made by putting other elements into a known structure and scaling its cell"}, "values": {"r²SCAN_gap_without_the_coupling_eV": 1.16, "r²SCAN_gap_with_the_coupling_eV": 1.15, "valence_top_at": "Γ", "conduction_bottom_at": "near k = (0.17, 0, 0)", "valence_spin_splitting_meV": 0, "valence_spin_splitting_coefficient_α_eV_Å": 0, "conduction_spin_splitting_meV": 0, "conduction_spin_splitting_coefficient_α_eV_Å": 0}, "ground_state": {"method": "r²SCAN", "program": "dft", "energy_above_hull_meV_per_atom": 43, "magnetic_order": "none"}, "notes_on_the_results": {"notes": ["Without the coupling, neither edge is a threefold level that lies clear of the other bands, so no split-off energy is given."]}, "run_times": {"this_property": ["r²SCAN+SOC single point with band energies (32 atoms, 18 k-points, with a search for the band edges over many further k-points): 34 s on 16 vCPUs (AMD EPYC)."]}}